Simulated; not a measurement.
{"formula": "Ga0.244In0.756Sb", "space_group": "F-43m", "property": "random alloy", "of": {"alloy": "Ga1-xInxSb", "x": 0.756}, "method": {"name": "r²SCAN+rVV10 on a special quasirandom cell of 90 atoms, at 0 K and without the entropy of mixing; the gap is HSE06's without spin–orbit coupling, self-consistent on one k-point, plus what a dense mesh adds in the end members, and with degenerate band edges averaged", "program": "The DFT code, and icet 4.0 for the arrangement", "known_error": "In our tests on 14 alloys of tetrahedral semiconductors, the gap (with spin–orbit coupling, where that was calculated) was on average 0.2 eV narrower than the measured one (mostly at low temperature); outside the nitrides the bowing was on average 0.1 eV off, and usually too small; and six alloys' interaction parameters lay on average 0.03 eV from those fitted to phase diagrams, usually above."}, "notes": ["The gap with spin–orbit coupling is HSE06's, less the 0.23 eV that the coupling takes from the end members' gaps in r²SCAN+rVV10, in proportion.", "The distances are means over each shared site's 4 nearest atoms.", "The formation energy is relative to fcc In, α-Ga and rhombohedral Sb.", "Our list of phases has no other structure of this formula, so none was compared."], "structure": {"cell": {"a": 6.419}, "sites": [[{"Ga": 0.244, "In": 0.756}, "4a", 0, 0, 0], ["Sb", "4c", 0.25, 0.25, 0.25]], "relaxed_in": "r²SCAN+rVV10", "starting_structure": "one between the relaxed GaSb and InSb, both begun in the structure of GaSb, which is a calculated one from the Materials Project"}, "values": {"band_gap_eV": 0.41, "band_gap_with_spin_orbit_eV": 0.18, "gap_type": "direct", "valence_top_at": "Γ", "conduction_bottom_at": "Γ", "bowing_at_this_x_eV": 0.41, "end_members_gaps_in_this_structure_eV": {"GaSb": 0.87, "InSb": 0.37}, "mixing_energy_meV_per_atom": 9.4, "interaction_parameter_eV_per_shared_site": 0.102, "formation_energy_eV_per_atom": -0.193, "density_g_per_cm3": 5.67, "volume_Å3_per_atom": 33.06, "volume_above_vegards_law_percent": 0.0, "mean_nearest_neighbour_distances_Å": {"Ga–Sb": 2.67, "In–Sb": 2.82}}, "ground_state": {"method": "r²SCAN+rVV10", "program": "dft", "energy_above_hull_meV_per_atom": 9}, "notes_on_the_results": {"notes": ["The structure is the supercell's average, in GaSb's symmetry, and the atoms lie up to 0.21 Å from its sites. A learned potential took the relaxation's first steps, and DFT finished it."]}, "run_times": {"this_property": ["r²SCAN+rVV10 single point, 9 runs (2 atoms): from 2 s (6×6×6 k-mesh) to 9 s (360 k-points) on 4 vCPUs, summing to 43 s.", "r²SCAN+rVV10 relaxation, 2 runs (2 atoms, 4 steps): 8 s (7×7×7 k-mesh) and 13 s (11×11×11 k-mesh) on 4 vCPUs.", "r²SCAN+rVV10 relaxation (90 atoms, 2×2×2 k-mesh, 4 steps): 46 min on 16 vCPUs (Intel Xeon).", "r²SCAN+rVV10 single point with band energies, 7 runs (2 atoms): from 2 s (7×7×7 k-mesh, bands at 2 k-points) to 14 s (7×7×7 k-mesh, bands at 83 k-points) on 4 vCPUs, summing to 34 s.", "r²SCAN+rVV10 single point with band energies (90 atoms, 1 k-point, bands at 5 k-points): 5.6 min on 16 vCPUs (AMD EPYC).", "r²SCAN+rVV10+SOC single point with band energies, 4 runs (2 atoms): from 7 s (6×6×6 k-mesh, bands at 8 k-points) to 12 s (45 k-points, bands at 4 k-points) on 4 vCPUs, summing to 40 s.", "The learned potential PET-MAD, first guess at the structure, which DFT may not use (2 atoms): 13 s on 4 vCPUs (AMD EPYC).", "The learned potential PET-MAD, relaxations of the shaken end members, with the choice of their supercell (90 atoms): 48 s on 4 vCPUs (AMD EPYC).", "HSE06 single point with band energies, 4 runs (2 atoms, bands at 4 k-points): from 10 s (6×6×6 k-mesh) to 22 s (7×7×7 k-mesh) on 16 vCPUs (AMD EPYC), summing to 58 s.", "icet and the learned potential PET-MAD, search for a special quasirandom structure, and its relaxation to start DFT from (90 atoms): 43 s on 4 vCPUs (AMD EPYC).", "HSE06 single point with unfolded bands (90 atoms, 1 k-point, bands at 2 k-points): 24 min on 32 vCPUs (AMD EPYC).", "Together these used 27 vCPU-hours.", "Of these, the runs added for a random alloy's supercell used 27 vCPU-hours.", "Its runs, timed or not, include those on its pure end members."]}}